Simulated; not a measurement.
{"formula": "Li2Cd3Br8", "space_group": "C2/m", "property": "relaxed structure and formation energy", "method": {"name": "r²SCAN+rVV10", "program": "dft"}, "notes": ["A learned potential took the relaxation's first steps, and DFT finished it. No distortion of lower symmetry was looked for, except any that an order of spins or orbitals brings, so the crystal may be unstable against one.", "The hull is built from a list of measured and predicted phases of these elements, in the same method. Most of those were relaxed by a learned potential and then loosely by DFT, which in a few left the potential's cell as it was.", "A label such as Cd1 counts that element's sites, in the structure's order.", "The formation energy is relative to bcc Li, hcp Cd and solid Br₂.", "Our list of phases has no other structure of this formula, so none was compared.", "The gap of a halide in r²SCAN+rVV10 is typically 25 to 35% too narrow, by our tests."], "values": {"formation_energy_eV_per_atom": -1.232, "energy_above_hull_meV_per_atom": 28, "cohesive_energy_eV_per_atom": 2.7, "band_gap_eV": 3.29, "gap_is_direct": false, "least_direct_gap_eV": 3.36, "density_g_per_cm3": 4.62, "volume_Å3_per_atom": 27.36, "magnetic_order": "none", "dimensions_of_bonding": 3, "is_polar": false, "nearest_neighbours_Å": {"Li–Br": 2.5, "Cd–Br": 2.73}, "neighbours": {"Li": "4 Br (2 at 2.50, 1 at 2.51 and 1 at 2.65 Å) [LiBr₄ tetrahedron, angles 99 to 117°]", "Cd1": "6 Br (4 at 2.75 and 2 at 2.82 Å) [CdBr₆ octahedron, angles 87 to 93°]", "Cd2": "6 Br (2 at 2.73, 2 at 2.74 and 2 at 2.87 Å) [CdBr₆ octahedron, angles 85 to 94°]", "Br1": "1 Li at 2.65 Å and 3 Cd (1 at 2.82 and 2 at 2.87 Å)", "Br2": "1 Li at 2.51 Å and 2 Cd at 2.74 Å", "Br3": "1 Li at 2.50 Å and 2 Cd at 2.73 and 2.75 Å"}, "shortest_distances_of_other_pairs_Å": {"Cd–Cd": 3.86}, "lowest_mixture_of_other_formulas": [{"formula": "CdBr2", "space_group": "P6_3mc", "share_of_atoms": 0.692, "formation_energy_eV_per_atom": -1.048, "structure_is_from": "the Materials Project"}, {"formula": "LiBr", "space_group": "Fm-3m", "share_of_atoms": 0.308, "formation_energy_eV_per_atom": -1.736, "structure_is_from": "the Materials Project"}], "energy_above_that_mixture_meV_per_atom": 28}, "structure": {"cell": {"a": 13.518, "b": 8.092, "c": 6.939, "beta": 110.42}, "sites": [["Li", "4i", 0.3335, 0, 0.8801], ["Cd", "2a", 0, 0, 0], ["Cd", "4h", 0, 0.2617, 0.5], ["Br", "4i", 0.1243, 0, 0.7475], ["Br", "4i", 0.3704, 0, 0.2602], ["Br", "8j", 0.1224, 0.2364, 0.2599]], "relaxed_in": "r²SCAN+rVV10", "before_relaxation": {"source": "a calculated one from the Alexandria database", "space_group": "C2/m", "cell": {"a": 13.86, "b": 8.256, "c": 7.079, "beta": 110.59}, "sites": [["Li", "4i", 0.3333, 0, 0.8792], ["Cd", "2a", 0, 0, 0], ["Cd", "4h", 0, 0.2618, 0.5], ["Br", "4i", 0.1227, 0, 0.7471], ["Br", "4i", 0.3729, 0, 0.2607], ["Br", "8j", 0.1197, 0.2372, 0.2585]]}}, "notes_on_the_results": {"notes": ["Through its 4 Br, Li shares corners with 9 Cd. Through its 6 Br, each Cd shares edges with 4 Cd, and corners with 6 Li.", "No moments survive from a start with parallel spins.", "The band gap is indirect, from the zone-boundary point k = (0, 0, 0.5) to Γ. The least direct gap lies at Γ. Here k is in the reciprocal axes of the conventional cell."], "on_the_method": {"known_error": "On compounds with a large volume per atom in our tests, it missed measured formation enthalpies by 0.06 eV per atom and volumes by 1.7% on average. Its competing phases and elements may have used any of our builds. Put on one zero, their energies agreed within 0.13 meV per atom in nine of ten, but about one magnetic run in fifty ended in another state."}}, "run_times": {"relaxation_and_ground_state": ["The learned potential PET-MAD, first guess at the structure, which DFT may not use (13 atoms): 13 s on 4 vCPUs (AMD EPYC).", "r²SCAN+rVV10 single point (13 atoms, 30 k-points, spin-polarised): 21 s on 4 vCPUs (Intel Xeon).", "r²SCAN+rVV10 single point (13 atoms, 126 k-points): 11 s on 16 vCPUs (Intel Xeon).", "r²SCAN+rVV10 relaxation (13 atoms, 30 k-points, 5 steps): 12 s on 16 vCPUs (Intel Xeon).", "r²SCAN+rVV10 single point with band energies, 2 runs (13 atoms, 30 k-points): 11 s (bands at 77 k-points) and 12 s (bands at 41 k-points) on 16 vCPUs (Intel Xeon).", "Together these used 15 vCPU-minutes."]}}